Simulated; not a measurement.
{"fragment": "CF3", "formula": "CF3", "face": "Pt(111)", "about": "Part of a network of reactions for the thermal atomic layer deposition of Pt on itself. The slab was cut from the crystal at rev-vdW-DF2's lattice (a = 3.954 Å), and is 6.8 Å thick, with its lowest 50% of atoms held. In rev-vdW-DF2's tests of this slab with Cl, CO and an adatom, a finer k-mesh than the energies' moved an energy of adsorption by up to 0.02 eV (1.5%), a wider cell (where the site was the same) by 0.03 eV (1.7%), and more held layers by 0.04 eV (2.7%), where the percentages are of those energies' mean size.", "method": "Plane-wave PAW DFT. rev-vdW-DF2 made the structures and vibrations, from starts that learned potentials proposed, and r²SCAN+rVV10, optB88-vdW and RPBE are single points on those structures. optB88-vdW is close kin to rev-vdW-DF2, so their agreement shows little, and RPBE has no dispersion, so it binds large fragments too weakly. A star marks what is adsorbed. Each fragment is alone in its cell on a clean face, where a film that grows is crowded and rough. Energies are electronic, with no zero-point energy unless they say so. The slab is Pt76, with its lowest 38 atoms held, in a cell of 1.29 nm² by 22.5 Å, with a dipole correction. Its k-mesh is 2×2 shifted for structures and 3×3 shifted for energies, which are extrapolated from a Gaussian smearing of 0.2 eV. Each energy had a search for lower electronic states. rev-vdW-DF2's also tested for a magnet, and the other methods have spin only where it found one. Free molecules and solids were relaxed in rev-vdW-DF2 too, in cells and meshes of their own, and each method has one cutoff for them and the slab. Atoms count as bonded within 1.22 times the sum of their covalent radii plus 0.1 Å, and hollows of different stacking aren't told apart. Wavenumbers are with the slab held still, so by the reduced mass the stretch of a bond to one of its atoms is too low, by up to about half where that atom is much the lighter.", "search": "The learned potential PET-MAD relaxed 112 starts, which were made by docking it at random sites. It then tried 64 changes to the lowest. Another learned potential relaxed 144 more starts. DFT relaxed 2 of the proposed structures.", "known_errors": ["Against 9 binding energies of H, O and small molecules on Ru, Rh and Ir, derived from measurements, the mean absolute error was 0.33 eV (29% of the mean size) in rev-vdW-DF2, 0.49 (43%) in r²SCAN+rVV10, 0.33 (29%) in optB88-vdW and 0.29 (25%) in RPBE. In rev-vdW-DF2, all of them were too strong. RPBE's error is mostly that of NH₃ and two alkanes, which it binds too weakly or not at all. In rev-vdW-DF2, 7 differences between them of over 0.2 eV (0.61 on average) were 25% off, and 100% had the right sign. So rev-vdW-DF2 missed our pass mark (0.2 eV and 25%, with differences under 50% off and 85% right in sign). Trends between faces are barely tested. No measured case had a halogen, a precursor or a large ligand, or was on Mo or a compound.", "A random 75 early fragments were searched again, about three times as hard and from another seed. In rev-vdW-DF2 that found a state over 0.1 eV lower (3% of a mean formation energy) in 6 of them, by at most 0.8 eV. The larger ones among them had had about 50 to 65 starts on PET-MAD, where later ones have 112."], "formation_energy_eV": {"reaction": "3 HF(g) + CH4(g) → CF3* + 3.5 H2(g)", "rev-vdW-DF2": 2.01, "r²SCAN+rVV10": 1.88, "optB88-vdW": 1.9, "RPBE": 2.91, "range": "1.03 eV, 47% of their mean size (0.13 eV without RPBE)", "signs": "agree"}, "in_rev-vdW-DF2": {"bonded": "C to 1 Pt", "bonds_to_the_slab_Å": {"C2–Pt(s)": [2.03]}, "own_bonds_Å": {"F1–C2": 1.36, "C2–F3": 1.36, "C2–F4": 1.36}, "bader_charge_e": -0.2, "bader_charges_e": {"F1": -0.62, "C2": 1.67, "F3": -0.62, "F4": -0.62}, "work_function_eV": {"clean": 5.95, "with_it": 6.15}, "d_band_centre_of_the_bonded_atoms_when_clean_eV": -2.18, "largest_move_of_a_slab_atom_Å": 0.23, "wavenumbers_cm-1": "8 54 54 237 248 249 502 503 699 985 1013 1013", "structure_Å": "F1 0.00 0.00 2.77; C2 0.82 -0.95 2.25; F3 0.41 -2.14 2.77; F4 2.06 -0.72 2.77; Pt(s) 0.82 -0.96 0.22"}, "run_times": ["a search for a fragment's poses with the learned potential PET-MAD (80 atoms): 433 s on 16 vCPUs (AMD EPYC).", "relaxations with a learned potential, and not DFT (80 atoms): 11 s on one shared H100.", "rev-vdW-DF2 relaxation of a slab, 3 runs (76 to 80 atoms): 75 to 109 s each on 16 vCPUs (AMD EPYC, Intel Xeon).", "rev-vdW-DF2 single point on a slab, with a search for lower electronic states, 3 runs (76 to 80 atoms): 46 to 621 s each on 16 vCPUs (AMD EPYC, Intel Xeon).", "r²SCAN+rVV10 single point on a slab, with a search for lower electronic states, 2 runs (76 to 80 atoms): 208 to 228 s each on 16 vCPUs (AMD EPYC).", "optB88-vdW single point on a slab, with a search for lower electronic states, 2 runs (76 to 80 atoms): 71 to 102 s each on 16 vCPUs (AMD EPYC).", "RPBE single point on a slab, with a search for lower electronic states, 2 runs (76 to 80 atoms): 66 to 78 s each on 16 vCPUs (AMD EPYC).", "rev-vdW-DF2 force constants of an adsorbate by finite differences in the DFT code (80 atoms): 425 s on 16 vCPUs (AMD EPYC)."]}